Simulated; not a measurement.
{"formula": "LiMoO2(PO4)", "space_group": "P2_1/c", "property": "band gap", "method": {"name": "HSE06, without phonons or spin–orbit coupling, but for the values that name the coupling", "program": "dft"}, "notes": ["HSE06's band edges were sought on its k-mesh, at points where the ground state's bands lie at or near their edges, and where its own levels pointed to a narrower gap. So a place that symmetry doesn't fix is usually taken from those bands, and is only rough.", "Coordinates of k are in the reciprocal axes of the conventional cell."], "values": {"band_gap_eV": 4.33, "gap_type": "indirect", "valence_top_at": "Γ", "conduction_bottom_at": "near k = (0.42, 0, −0.48)", "least_direct_gap_eV": 4.4, "least_direct_gap_at": "Γ", "band_gap_with_spin_orbit_eV": 4.32}, "structure": {"cell": {"a": 6.343, "b": 7.617, "c": 9.323, "beta": 94.7}, "sites": [["Li", "4e", 0.0489, 0.1747, 0.4591], ["Mo", "4e", 0.2379, 0.0339, 0.8037], ["P", "4e", 0.253, 0.047, 0.1645], ["O", "4e", 0.0717, 0.5882, 0.6569], ["O", "4e", 0.159, 0.0048, 0.6231], ["O", "4e", 0.2256, 0.1801, 0.2837], ["O", "4e", 0.2279, 0.6695, 0.3738], ["O", "4e", 0.2648, 0.1404, 0.0202], ["O", "4e", 0.4602, 0.5595, 0.7007]], "relaxed_in": "r²SCAN", "starting_structure": "a measured one from the Crystallography Open Database"}, "ground_state": {"method": "r²SCAN", "program": "dft", "energy_above_hull_meV_per_atom": 0, "band_gap_eV": 3.12, "magnetic_order": "none"}, "notes_on_the_results": {"notes": ["The gap with spin–orbit coupling is HSE06's, less the 0.01 eV that the coupling takes from the gap in r²SCAN on this structure."], "on_the_method": {"known_error": "In our tests on 35 oxides of early transition metals to which it gave over 4 eV, HSE06's gap was always wider than the measured one, mostly an edge of absorption, by 1.0 eV on average."}}, "run_times": {"this_property": ["HSE06 single point with band energies (36 atoms, 12 k-points, bands at 7 k-points): 39 s on 16 vCPUs (AMD EPYC).", "r²SCAN+SOC single point with band energies (36 atoms, 24 k-points, with a search for the band edges over many further k-points): 41 s on 16 vCPUs (AMD EPYC).", "Together these used 21 vCPU-minutes.", "Of these, the runs added for a study of the band edges with spin–orbit coupling (methods run: r²SCAN+SOC) used 11 vCPU-minutes.", "A calculation may also rest on runs that weren't added for it."]}}